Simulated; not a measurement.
{"formula": "C20H36N4O10", "space_group": "P-1", "property": "band gap under pressure", "method": {"name": "r²SCAN+rVV10, from cells of slightly less and more volume with the shape and atoms relaxed, at 0 K", "program": "dft", "known_error": "In our tests of r²SCAN on nine mostly stiff crystals without moments, the gap's dE/d ln V was on average 1.0 eV from the measured one and its dE/dP 7 meV per GPa, though a soft crystal's error per GPa can be many times that."}, "notes": ["Its molecules, chains or layers are only weakly bound to one another, so the modulus, and any slope per GPa, is rough.", "The remaining notes are on the crystal's structure and ground state.", "The gap in r²SCAN+rVV10 is typically 20 to 30% too narrow, by our tests."], "caution": "Some of these results are doubtful; see the notes after them.", "structure": {"cell": {"a": 4.744, "b": 7.971, "c": 16.291, "alpha": 96.8, "beta": 96.04, "gamma": 107.94}, "sites": [["C", "2i", 0.0657, 0.4412, 0.4732], ["C", "2i", 0.1321, 0.5091, 0.3918], ["C", "2i", 0.1988, 0.6861, 0.134], ["C", "2i", 0.2014, 0.0745, 0.691], ["C", "2i", 0.2358, 0.8836, 0.8836], ["C", "2i", 0.244, 0.9775, 0.7606], ["C", "2i", 0.2755, 0.4052, 0.3358], ["C", "2i", 0.3622, 0.5635, 0.102], ["C", "2i", 0.3784, 0.7938, 0.8361], ["C", "2i", 0.4344, 0.5728, 0.0141], ["H", "2i", -0.036, 0.0547, 0.6731], ["H", "2i", 0.0726, 0.487, 0.6451], ["H", "2i", 0.0396, 0.0826, 0.8556], ["H", "2i", 0.0903, 0.6959, 0.5398], ["H", "2i", 0.1902, 0.8784, 0.9469], ["H", "2i", 0.2001, 0.5736, 0.2365], ["H", "2i", 0.2709, 0.4357, 0.5085], ["H", "2i", 0.2223, 0.4282, 0.1069], ["H", "2i", 0.3159, 0.218, 0.7089], ["H", "2i", 0.2314, 0.5581, 0.9714], ["H", "2i", 0.2846, 0.6475, 0.4049], ["H", "2i", 0.3307, 0.1834, 0.4537], ["H", "2i", 0.2712, 0.9995, 0.483], ["H", "2i", 0.2881, 0.0272, 0.6369], ["H", "2i", 0.4068, 0.2959, 0.9887], ["H", "2i", 0.4768, 0.6927, 0.8475], ["H", "2i", 0.4341, 0.4102, 0.8531], ["H", "2i", 0.4769, 0.8056, 0.7112], ["O", "2i", 0.1233, 0.6728, 0.2084], ["O", "2i", 0.1343, 0.7925, 0.0925], ["O", "2i", 0.3397, 0.1261, 0.5033], ["O", "2i", 0.3123, 0.4483, 0.2639], ["O", "2i", 0.3598, 0.282, 0.3602], ["N", "2i", 0.154, -0.0036, 0.8353], ["N", "2i", 0.3813, 0.8541, 0.7606]], "relaxed_in": "r²SCAN+rVV10", "starting_structure": "a measured one from the Crystallography Open Database"}, "values": {"gap_slope_with_pressure_meV_per_GPa": -90.8, "gap_slope_with_log_volume_eV": 1.29, "least_direct_gap_slope_with_log_volume_eV": 0.93, "hydrostatic_bulk_modulus_GPa": 14.2}, "ground_state": {"method": "r²SCAN+rVV10", "program": "dft", "energy_above_hull_meV_per_atom": 108, "band_gap_eV": 5.08, "magnetic_order": "none"}, "notes_on_the_results": {"notes": ["With 2% less and more volume (steps of 0.02 in ln V), and the shape and atoms relaxed, the pressure changes by +0.31 and −0.26 GPa, which is a bulk modulus of 14.2 GPa. Each 1% of volume changes a by 0.30%, b by 0.33% and c by 0.23%, and the angles too.", "The r²SCAN+rVV10 gap changes by −28 meV when squeezed and by +24 meV when stretched, so dE/d ln V is 1.29 eV and dE/dP is −90.8 meV per GPa.", "The least direct gap changes by −22 meV when squeezed and by +15 meV when stretched, so its dE/d ln V is 0.93 eV and its dE/dP is −65.8 meV per GPa.", "A slope of under 1 eV in the volume is within the method's error, so even its sign is unsure."]}, "run_times": {"this_property": ["r²SCAN+rVV10 relaxation in a fixed cell, 11 runs (70 atoms, 80 k-points): from 42 s (1 step) to 5.1 min (11 steps) on 16 vCPUs, summing to 28 min.", "r²SCAN+rVV10 single point with band energies, 3 runs (70 atoms, 24 k-points, bands at 56 k-points): 28 to 53 s each on 16 vCPUs (Intel Xeon), summing to 1.8 min.", "Together these used 7.9 vCPU-hours."]}}